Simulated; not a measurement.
{"material": "amorphous InGaZnO₄", "defect": "Ag in place of In", "method": "These results are calculated by density functional theory, in the hybrid HSE06 unless a key names another functional. The film is modelled by 6 periodic cells, with no surface, which were chosen from 8 for a low energy and a wide gap. First the learned potential PET-MAD-S 1.6 quenched them from the melt at about 60 K/ps, with springs to keep hot anions from pairing. r²SCAN then aged each by keeping whichever of over 100 local disturbances lowered it, and r²SCAN+rVV10 relaxed it to zero stress. Plain r²SCAN then relaxed its atoms once more. Each site is a random In atom of a cell. The film only relaxes about the defect, and isn't melted or annealed with it, so an impurity that was there during growth may be bonded otherwise. Our plane-wave PAW DFT code relaxed each charge at fixed volume and spin, first in r²SCAN (500 eV) from distorted starts and from the neighbouring charges' structures, and then in HSE06 (450 eV) from the best of those, at the k-point (¼, ¼, ¼), with Γ too for the band edges. Spin–orbit coupling and zero-point motion are left out. Charged cells have Kumagai and Oba's correction, and vertical levels that of Gake et al., both in our own code, with the film's dielectric constants from perturbation theory in r²SCAN, at Γ in one to three of its cells.", "known_error": "In our tests, mostly on vacancies, H and main-group guests in oxides and nitrides, a site's thermodynamic level in HSE06 moved by 0.05 eV in VASP at the same structures (root mean square), by 0.2 in a cell four times as large, and by 0.2 with 60% more starts, which moved a mean of six sites by 0.1. Most hardly moved, and a few by 1 eV or more. Those starts moved HSE06's vertical levels by 0.4 eV, and formation energies in both HSE06 and r²SCAN by 0.2, apart from two sites in Si₃N₄. Where we compared them, HSE06's gaps of such cells lay from about 1.5 eV under measured ones (SiO₂ and AlN) to about 1 over (Nb₂O₅), so whether a level near an edge is in a real film's gap isn't settled.", "check_against_measurements": "In HSE06, eleven vertical levels in amorphous oxides were 0.9 eV from measured absorption, photoemission and detrapping energies (root mean square), which misses our bar of 0.6, though an absorption also has the attraction that these leave out. The error in a change was 1.2 eV, against 2.1 for predicting none. HSE06's thermodynamic levels in two silicate glasses failed against redox potentials in melts: under 80% of pairs were in order, and changes were worse than predicting none. A melt compensates each charge and these cells don't, and the errors follow the defect's charge, by about 1 eV for each unit.", "definitions": "A level is the Fermi level at which two relaxed charges are equal in energy, whatever barrier lies between them. A vertical level keeps the atoms of its first charge, and has no attraction between electron and hole. Each method's edges are its own highest filled and lowest empty levels of the same cell with nothing added. They can be tail states, and they and the film's own traps can lie on the miscoordinated atoms that a fast quench leaves. U is the level at which a charge gains an electron less that at which it loses one. It is given only at sites where every carrier is on or beside the defect, and the spin on the Ag changes in both steps with no bond between anions made or broken, so its mean needn't be the difference of the mean levels. A carrier counts as spread if under about half of it lies in a sphere of 15 atoms' volume. So small a cell can't hold a shallow, hydrogen-like state. A state with no unpaired electron is spin-restricted. Each method has its own state of each charge, which is the lowest that it found, except that one with a spread carrier has to be 0.7 eV lower to count, and one with a carrier trapped elsewhere 0.5 eV. Charges that weren't tried can be lower, as the film itself can trap further carriers. A bond is any contact within 0.45 Å of the covalent radii's sum that no third atom bridges at over 80°. Formation energies have the Fermi level at the method's own valence edge, and exchange atoms with fcc Ag and tetragonal In. They leave out what the glass itself gained, where undoing the defect shows a gain. If the Ag held all the change, its formal valence would be the charge plus 3. An atom's spin or share is that in its Voronoi cell.", "charges_tried": ["+1", "0", "−1", "−2"], "site": "5 of 6", "place_angstrom": [10.65, 8.45, 7.77], "bonds_of_the_In_that_was_there_in_r2scan": "O at 2.06, O at 2.14, O at 2.17, O at 2.18, O at 2.22, O at 2.25 Å", "the_host_cells_atoms_by_number_of_bonds_in_r2scan": {"Ga": {"4": 8, "5": 6, "6": 1}, "In": {"5": 9, "6": 6}, "O": {"3": 26, "4": 33, "5": 1}, "Zn": {"4": 9, "5": 6}}, "structure_before_relaxing_made_from_the_r2scan_host": {"lattice_angstrom": [[10.6, -0.059, 0.395], [-0.066, 11.175, 0.141], [0.393, 0.138, 10.858]], "positions_angstrom": {"Ga1": [1.38, 1.58, 4.5], "Ga2": [7.53, 7.0, 7.79], "Ga3": [9.62, 3.79, 11.62], "Ga4": [6.83, 8.03, 1.94], "Ga5": [9.24, 5.79, 5.77], "Ga6": [1.79, 3.6, 10.09], "Ga7": [7.7, 9.01, 9.91], "Ga8": [8.9, 9.95, 2.84], "Ga9": [10.63, 9.94, 10.48], "Ga10": [6.16, 10.02, 4.34], "Ga11": [10.18, 0.3, 7.82], "Ga12": [4.55, 5.73, 8.02], "Ga13": [0.6, 0.94, 1.08], "Ga14": [3.79, 7.86, 2.95], "Ga15": [2.96, 10.73, 3.1], "In16": [4.74, 8.88, 8.29], "In17": [4.04, 1.18, 6.01], "In18": [5.61, 6.95, 5.17], "In19": [6.97, 5.19, 2.85], "In20": [2.23, 6.42, 6.03], "In21": [8.05, 1.34, 9.71], "In22": [6.56, 4.03, 5.97], "In23": [4.73, 2.64, 8.94], "In24": [10.04, 5.07, 8.82], "In25": [2.7, 0.05, 8.93], "In26": [8.59, 1.82, 3.44], "In27": [0.81, 7.82, 3.64], "In28": [9.82, 7.12, 0.9], "In29": [0.23, 4.5, 3.02], "O30": [0.6, 2.84, 11.37], "O31": [8.21, 6.08, 9.19], "O32": [2.21, 4.14, 2.46], "O33": [0.51, 6.43, 2.05], "O34": [2.48, 11.25, 4.87], "O35": [0.88, 3.6, 8.49], "O36": [1.32, 8.24, 10.39], "O37": [10.33, 5.34, 10.89], "O38": [8.12, 6.76, 2.06], "O39": [5.58, 7.15, 3.04], "O40": [2.74, 2.77, 5.14], "O41": [0.54, 1.57, 6.31], "O42": [2.83, 6.67, 3.99], "O43": [5.39, 4.55, 9.18], "O44": [3.86, 10.44, 7.25], "O45": [8.47, 1.33, 7.61], "O46": [1.84, 1.09, 2.49], "O47": [6.68, 8.7, 5.5], "O48": [3.15, 2.37, 10.46], "O49": [8.86, 3.96, 2.55], "O50": [7.97, 11.05, 4.67], "O51": [1.2, -0.35, -0.07], "O52": [6.78, 8.56, 8.34], "O53": [3.13, 1.77, 7.86], "O54": [9.65, 8.81, 4.06], "O55": [5.58, 0.54, 4.77], "O56": [8.51, 3.34, 10.25], "O57": [6.19, 5.92, 7.02], "O58": [2.16, 9.14, 2.52], "O59": [5.65, 2.38, 6.96], "O60": [4.06, 10.01, 10.06], "O61": [4.07, 7.58, 6.56], "O62": [4.29, 9.35, 4.07], "O63": [10.51, 2.56, 4.36], "O64": [3.48, 7.29, 1.2], "O65": [7.12, 10.67, 10.28], "O66": [7.86, 2.65, 5.19], "O67": [10.95, 5.73, 5.14], "O68": [5.98, 4.92, 0.96], "O69": [9.68, 0.44, 2.34], "O70": [9.35, 9.18, 1.2], "O71": [4.34, 11.2, 1.99], "O72": [1.4, 8.38, 5.66], "O73": [4.21, 7.08, 9.25], "O74": [0.95, 6.62, 7.83], "O75": [9.0, 7.33, 6.73], "O76": [7.11, 1.85, 1.99], "O77": [5.32, 4.84, 4.45], "O78": [6.61, 8.07, 11.09], "O79": [1.01, 10.21, 8.31], "O80": [9.51, 10.02, 7.08], "O81": [9.87, 11.61, 9.85], "O82": [7.02, 9.69, 2.68], "O83": [9.47, 8.56, 9.65], "O84": [2.6, 5.19, 10.42], "O85": [4.55, 2.83, 2.53], "O86": [6.02, 1.85, 10.33], "O87": [9.13, 4.42, 7.02], "O88": [7.72, 5.6, 4.8], "O89": [3.25, 4.88, 7.04], "Zn90": [2.38, 8.95, 0.52], "Zn91": [7.26, 0.97, 6.08], "Zn92": [7.14, 4.77, 10.0], "Zn93": [3.66, 4.05, 3.83], "Zn94": [3.07, 9.4, 5.75], "Zn95": [8.57, 9.28, 5.63], "Zn96": [1.99, 3.18, 6.99], "Zn97": [5.28, 6.62, 10.97], "Zn98": [5.12, -0.26, 0.12], "Zn99": [5.55, 1.21, 2.92], "Zn100": [2.28, 5.76, 1.36], "Zn101": [5.82, 2.95, 1.01], "Zn102": [2.97, 2.49, 1.53], "Zn103": [9.54, 2.65, 6.36], "Zn104": [2.14, 6.77, 9.43], "Ag105": [10.65, 8.45, 7.77]}}, "gap_in_hse06_ev": 2.5, "gap_in_r2scan_ev": 1.34, "levels": [{"charges": "+1/0", "above_valence_edge_in_hse06_ev": 0.39, "below_conduction_edge_in_hse06_ev": 2.11, "above_valence_edge_in_r2scan_ev": -0.06}, {"charges": "0/−1", "above_valence_edge_in_hse06_ev": 1.69, "below_conduction_edge_in_hse06_ev": 0.82, "above_valence_edge_in_r2scan_ev": 1.07}, {"charges": "−1/−2", "above_valence_edge_in_hse06_ev": 2.18, "below_conduction_edge_in_hse06_ev": 0.33, "above_valence_edge_in_r2scan_ev": 1.52}], "vertical_levels": [{"from_charge": "+1", "to_charge": "0", "above_valence_edge_in_hse06_ev": 1.35, "below_conduction_edge_in_hse06_ev": 1.16}, {"from_charge": "0", "to_charge": "−1", "above_valence_edge_in_hse06_ev": 2.87, "below_conduction_edge_in_hse06_ev": -0.37, "notes_on_hse06": ["Here it lies within the conduction band."]}, {"from_charge": "−1", "to_charge": "0", "above_valence_edge_in_hse06_ev": 0.58, "below_conduction_edge_in_hse06_ev": 1.93}, {"from_charge": "−1", "to_charge": "−2", "above_valence_edge_in_hse06_ev": 3.66, "below_conduction_edge_in_hse06_ev": -1.16, "notes_on_hse06": ["Here it lies within the conduction band."]}, {"from_charge": "−2", "to_charge": "−1", "above_valence_edge_in_hse06_ev": 0.77, "below_conduction_edge_in_hse06_ev": 1.74}], "u_by_charge_in_hse06_ev": {"0": 1.29, "−1": 0.49}, "states_in_hse06": [{"charge": "+1", "unpaired_electrons": 1, "carriers": "on or beside the defect", "lowest_of_the_charges_tried_at_fermi_levels": "below 0.39 eV", "formation_energy_in_r2scan_ev": 4.79, "correction_included_in_hse06_ev": 0.16, "bonds_of_the_added_Ag": "O at 1.93, O at 2.04, O at 2.06, O at 2.06, O at 2.21, O at 2.26 Å", "atoms_with_most_spin": [{"atom": "O79", "spin": 0.31, "from_the_added_atom_angstrom": 2.2, "bonds": "Ga at 2.02, Ga at 2.09, In at 2.10, Ag at 2.21 Å"}, {"atom": "Ag105", "spin": 0.29}, {"atom": "O75", "spin": 0.13, "from_the_added_atom_angstrom": 2.3, "bonds": "Ga at 1.84, Ga at 1.85, Zn at 2.21, Ag at 2.26 Å"}], "other_minima": [{"uncorrected_energy_over_this_in_hse06_ev": -0.29, "unpaired_electrons": 1, "carriers": "some trapped elsewhere in the film"}, {"uncorrected_energy_over_this_in_hse06_ev": 0.17, "unpaired_electrons": 3, "carriers": "some trapped elsewhere in the film"}, {"uncorrected_energy_over_this_in_hse06_ev": 0.21, "unpaired_electrons": 1}, {"uncorrected_energy_over_this_in_hse06_ev": 0.34, "unpaired_electrons": 3, "carriers": "some trapped elsewhere in the film"}, {"uncorrected_energy_over_this_in_hse06_ev": 0.9, "unpaired_electrons": 3}], "unpaired_electrons_tried_in_either_method": [1, 3], "starts": {"HSE06": 6, "r²SCAN": 24}, "largest_force_ev_per_angstrom": 0.009, "relaxed_positions_of_atoms_that_moved_over_0.15_angstrom": {"O42": [2.76, 6.8, 4.03], "O70": [9.21, 9.12, 1.05], "O80": [9.66, 9.97, 7.0], "O83": [9.5, 8.64, 9.44]}}, {"charge": "0", "unpaired_electrons": 0, "carriers": "on or beside the defect", "lowest_of_the_charges_tried_at_fermi_levels": "above 0.39 eV and below 1.69 eV", "formation_energy_in_r2scan_ev": 4.74, "bonds_of_the_added_Ag": "O at 1.95, O at 2.04, O at 2.04, O at 2.05, O at 2.39 Å", "other_minima": [{"uncorrected_energy_over_this_in_hse06_ev": 0.1, "unpaired_electrons": 0}, {"uncorrected_energy_over_this_in_hse06_ev": 0.49, "unpaired_electrons": 2}], "unpaired_electrons_tried_in_either_method": [0, 2], "starts": {"HSE06": 3, "r²SCAN": 22}, "largest_force_ev_per_angstrom": 0.026, "relaxed_positions_of_atoms_that_moved_over_0.15_angstrom": {"In25": [2.75, 0.29, 9.14], "O42": [2.78, 6.83, 4.06], "O50": [7.91, 11.02, 4.83], "O61": [4.1, 7.42, 6.68], "O62": [4.4, 9.45, 3.78], "O71": [4.16, 11.41, 1.88], "O72": [1.22, 8.39, 5.83], "O75": [8.79, 7.33, 6.54], "O79": [1.22, 10.5, 8.18], "O80": [9.63, 9.92, 7.14], "O88": [7.72, 5.46, 4.74], "Zn94": [2.17, 9.97, 6.43], "Zn102": [3.06, 2.29, 1.51], "Ag105": [10.53, 8.34, 7.82]}}, {"charge": "−1", "unpaired_electrons": 1, "carriers": "on or beside the defect", "lowest_of_the_charges_tried_at_fermi_levels": "above 1.69 eV and below 2.18 eV", "formation_energy_in_r2scan_ev": 5.8, "correction_included_in_hse06_ev": 0.1, "bonds_of_the_added_Ag": "O at 2.04, O at 2.14, O at 2.28, O at 2.35, O at 2.40, O at 2.53 Å", "atoms_with_most_spin": [{"atom": "Ag105", "spin": 0.48}, {"atom": "O80", "spin": 0.25, "from_the_added_atom_angstrom": 2.0, "bonds": "Ga at 1.83, Zn at 1.93, Ag at 2.04 Å"}], "unpaired_electrons_tried_in_either_method": [1], "starts": {"HSE06": 2, "r²SCAN": 16}, "largest_force_ev_per_angstrom": 0.019, "relaxed_positions_of_atoms_that_moved_over_0.15_angstrom": {"Ga8": [8.86, 10.0, 2.98], "In18": [5.31, 6.91, 5.16], "In25": [2.71, 0.22, 9.08], "O42": [3.22, 6.6, 4.21], "O47": [6.52, 8.58, 5.5], "O50": [7.89, 10.9, 4.81], "O61": [4.04, 7.44, 6.82], "O62": [4.36, 9.39, 3.83], "O69": [9.65, 0.48, 2.48], "O70": [9.51, 9.21, 1.42], "O71": [4.17, 11.37, 1.93], "O75": [8.83, 7.28, 6.59], "O79": [1.19, 10.46, 8.07], "O80": [9.37, 9.91, 7.31], "O83": [9.4, 8.55, 9.9], "O88": [7.9, 5.31, 4.72], "Zn94": [2.18, 9.92, 6.39], "Zn95": [8.48, 9.16, 5.77], "Zn102": [3.02, 2.31, 1.54], "Ag105": [10.49, 8.31, 7.91]}}, {"charge": "−2", "unpaired_electrons": 0, "carriers": "on or beside the defect", "lowest_of_the_charges_tried_at_fermi_levels": "above 2.18 eV", "formation_energy_in_r2scan_ev": 7.32, "correction_included_in_hse06_ev": 0.33, "bonds_of_the_added_Ag": "O at 2.31, O at 2.37, O at 2.38, O at 2.40 Å", "other_minima": [{"uncorrected_energy_over_this_in_hse06_ev": 1.21, "unpaired_electrons": 2, "carriers": "some away from the defect"}], "unpaired_electrons_tried_in_either_method": [0, 2], "starts": {"HSE06": 3, "r²SCAN": 16}, "largest_force_ev_per_angstrom": 0.026, "relaxed_positions_of_atoms_that_moved_over_0.15_angstrom": {"Ga8": [8.85, 10.02, 3.01], "Ga9": [10.56, 9.9, 10.72], "Ga15": [3.05, 10.62, 3.19], "In18": [5.41, 6.87, 5.16], "In22": [6.69, 3.93, 5.94], "In27": [0.7, 7.94, 3.59], "O42": [3.31, 6.44, 4.2], "O45": [8.68, 1.6, 7.82], "O54": [9.57, 8.84, 4.22], "O55": [5.48, 0.48, 4.66], "O61": [4.12, 7.42, 6.77], "O62": [4.37, 9.32, 3.8], "O66": [7.95, 2.42, 5.33], "O70": [9.7, 9.18, 1.56], "O71": [4.19, 11.35, 1.93], "O72": [1.5, 8.37, 5.46], "O74": [1.05, 6.48, 7.82], "O77": [5.5, 4.73, 4.42], "O79": [1.13, 10.5, 7.92], "O80": [8.99, 10.34, 7.14], "O81": [9.85, 11.45, 9.93], "O83": [9.32, 8.57, 10.06], "O87": [9.28, 4.47, 7.03], "O88": [7.97, 5.3, 4.73], "Zn91": [7.91, 0.62, 6.22], "Zn94": [2.17, 9.92, 6.29], "Zn95": [8.5, 9.07, 5.8], "Ag105": [10.53, 8.42, 8.02]}}]}